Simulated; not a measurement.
{"material": "amorphous Si₇₅C₂₅ at 2.482 g/cm³", "family": "covalent amorphous films", "design": {"base": "Si", "second": "C", "second_percent": 25, "third": null, "third_percent": 0, "fourth": null, "fourth_percent": 0, "packing": 102}, "nominal_atomic_percent": {"C": 25.0, "Si": 75.0}, "method": "One cell of this glass, which learned potentials quenched from the melt and DFT then relaxed. One cell's values scatter about the glass's. Springs hindered gas molecules from forming while it was hot, and where there is Si they also hinder any O from bonding to C or H. The density is an input. So fast a quench leaves far more dangling bonds than a real film has, and the composition may really crystallise or unmix. VASP then calculated the cells in r²SCAN+rVV10 at one k-point, without spin. A cell counts as relaxed if no force is over 0.15 eV/Å. A learned potential proposes how the ions follow a strain or a field, and directions in which it slides are pinned. That can leave one cell's modulus a fifth too high. The moduli are Voigt's averages, an upper bound. Neighbours are counted within 0.4 Å of the sum of their covalent radii but not across four-membered rings, and their means are over the atoms other than hydrogen. The mean bond length averages each kind of bond's median, and leaves out bonds to hydrogen. The formation energy is from the elements' crystals and molecules, whose runs had their own cutoff and k-meshes, with no correction. The electrons' responses are plain r²SCAN's. The spectrum is of independent electrons on a finer mesh, with the empty bands raised by HSE06's shift. The index is at 633 nm, from ε∞ in a finite field, with that spectrum's dispersion. A defect's absorption can pull a cell's index below √ε∞.", "check_against_measurements": {"summary": "Against measurements on deposited films, at their measured densities, this method's mean error, and its root-mean-square error in a change, were: Young's modulus 15% high and 31% (9 cases, and 4 with no value); index 31% high and 76% (10 cases, and 7 with no value); dielectric constant κ 4% low and 23% (13 cases, and 1 with no value). Over amorphous materials of all sorts, they were 1% high and 2% for 50 bond lengths, and 1% high and 13% for 53 coordination numbers. The index did no better than predicting no change. No formation energy or thermal conductivity was compared.", "properties": {"Young's modulus": {"bar": "missed, with an error in a change of 31%, against a bar of 22% and 143% for predicting no change", "least_change_taken_as_resolved": "37%"}, "dielectric constant κ": {"bar": "missed, with an error in a change of 23%, against a bar of 15% and 40% for predicting no change", "least_change_taken_as_resolved": "27%"}, "mean bond length": {"bar": "missed, with an error in a change of 2.7% among films, against a bar of 2% and 22% for predicting no change", "least_change_taken_as_resolved": "4%"}, "mean coordination number": {"bar": "missed, with an error in a change of 13% (15% among films), against a bar of 10% and 69% for predicting no change", "least_change_taken_as_resolved": "17%"}}, "failed": {"refractive index": "an error in a change of 76%, against a bar of 3.5% and 18% for predicting no change"}}, "atoms_in_the_cell": {"C": 25, "Si": 75}, "density_g_per_cm3": 2.482, "youngs_modulus_gpa": 151.967, "mean_coordination": 3.86, "mean_bond_length_angstrom": 2.149, "formation_energy_ev_per_atom": 0.274, "pressure_gpa": -5.06, "bulk_modulus_gpa": 82.675, "shear_modulus_gpa": 63.657, "hse06_gap_between_levels_at_gamma_ev": 0.277, "failures": ["It gave no response to a field. The electrons didn't reach self-consistency."], "structure_from_the_learned_potential": {"cubic_cell_side_angstrom": 11.721, "positions_angstrom": {"C": [[3.076, 10.993, 4.178], [8.025, 10.502, 3.38], [7.978, 4.835, 1.788], [10.247, 0.719, 3.888], [10.092, 8.58, 5.532], [7.531, 1.871, 2.562], [7.699, 8.518, 9.156], [10.111, 11.36, 6.979], [7.799, 7.358, 3.888], [10.469, 4.748, 0.247], [10.243, 1.826, 9.314], [7.711, 2.706, 11.038], [10.05, 6.005, 8.0], [7.71, 4.097, 4.863], [7.726, 5.592, 10.317], [1.053, 0.8, 5.881], [7.829, 3.379, 7.953], [7.456, 0.116, 8.624], [7.304, 6.343, 7.023], [0.959, 9.408, 6.173], [10.372, 2.613, 6.246], [7.719, 1.082, 5.669], [7.471, 9.644, 6.259], [6.722, 10.133, 11.23], [9.789, 10.587, 10.058]], "Si": [[8.601, 6.526, 2.365], [1.635, 1.39, 7.596], [10.094, 6.667, 6.114], [10.573, 6.293, 1.356], [9.203, 10.117, 1.87], [6.49, 7.984, 2.525], [4.278, 7.795, 6.323], [9.735, 11.62, 0.031], [10.47, 2.517, 3.098], [5.825, 1.428, 5.576], [4.72, 6.548, 2.193], [6.068, 11.499, 0.625], [11.229, 2.717, 7.946], [0.934, 7.251, 1.436], [7.497, 8.183, 7.41], [10.851, 0.866, 5.728], [3.681, 2.196, 1.747], [1.91, 3.845, 1.799], [5.737, 3.624, 4.79], [4.331, 1.868, 7.428], [3.541, 7.393, 4.078], [8.564, 4.423, 11.653], [8.394, 9.061, 4.692], [11.115, 10.903, 3.06], [5.754, 2.71, 2.635], [5.133, 9.93, 10.188], [3.509, 9.502, 3.079], [4.242, 1.286, 11.422], [11.464, 3.476, 4.896], [8.356, 3.513, 3.106], [8.191, 11.396, 6.887], [10.44, 7.024, 9.604], [1.679, 10.884, 5.37], [7.94, 10.329, 9.761], [1.999, 5.549, 0.2], [11.705, 8.956, 4.547], [4.008, 6.721, 11.606], [8.347, 7.369, 10.511], [5.517, 11.518, 8.366], [6.111, 4.757, 1.585], [4.901, 11.229, 4.626], [5.815, 3.043, 10.544], [1.69, 9.102, 9.239], [0.008, 5.382, 10.635], [7.803, 1.344, 0.669], [2.056, 9.368, 1.24], [10.886, 9.634, 6.923], [8.001, 5.955, 5.285], [2.492, 0.75, 3.083], [5.891, 5.349, 11.003], [6.125, 10.35, 2.802], [5.508, 6.118, 7.598], [8.32, 2.033, 9.293], [10.595, 0.05, 8.794], [8.314, 0.596, 3.867], [8.289, 5.259, 8.358], [5.567, 9.888, 6.457], [3.399, 3.671, 5.971], [11.412, 3.255, 1.05], [1.681, 0.78, 11.088], [7.682, 8.753, 0.562], [5.813, 7.981, 9.119], [11.637, 4.93, 8.342], [8.439, 2.842, 6.193], [3.214, 8.888, 11.011], [11.004, 9.208, 9.33], [0.246, 5.682, 5.186], [1.734, 2.25, 4.786], [2.053, 8.104, 7.126], [1.268, 11.387, 9.115], [1.756, 5.626, 6.946], [5.883, 3.547, 8.214], [11.176, 1.677, 11.043], [1.232, 7.136, 3.698], [1.091, 11.468, 1.478]]}}, "structure_relaxed_by_dft": {"cubic_cell_side_angstrom": 11.721, "positions_angstrom": {"C": [[3.087, 11.007, 4.197], [7.986, 10.507, 3.364], [7.981, 4.833, 1.768], [10.225, 0.711, 3.875], [10.089, 8.587, 5.515], [7.528, 1.871, 2.544], [7.672, 8.526, 9.153], [10.098, 11.362, 6.975], [7.799, 7.348, 3.878], [10.485, 4.718, 0.243], [10.245, 1.809, 9.305], [7.719, 2.711, 11.033], [10.066, 5.997, 7.984], [7.744, 4.103, 4.835], [7.726, 5.6, 10.307], [1.024, 0.807, 5.844], [7.818, 3.386, 7.939], [7.44, 0.128, 8.639], [7.318, 6.355, 7.008], [0.965, 9.41, 6.163], [10.371, 2.612, 6.244], [7.694, 1.093, 5.665], [7.467, 9.641, 6.26], [6.734, 10.105, 11.262], [9.787, 10.556, 10.049]], "Si": [[8.623, 6.532, 2.345], [1.642, 1.374, 7.583], [10.107, 6.67, 6.102], [10.644, 6.183, 1.496], [9.186, 10.105, 1.863], [6.477, 7.964, 2.525], [4.267, 7.846, 6.298], [9.736, 11.581, 0.024], [10.472, 2.508, 3.087], [5.795, 1.496, 5.578], [4.708, 6.53, 2.218], [6.071, 11.489, 0.63], [11.241, 2.707, 7.934], [0.93, 7.283, 1.402], [7.586, 8.178, 7.405], [10.832, 0.861, 5.711], [3.695, 2.196, 1.753], [1.895, 3.86, 1.906], [5.776, 3.68, 4.735], [4.284, 1.897, 7.412], [3.52, 7.418, 4.074], [8.573, 4.43, 11.647], [8.384, 9.064, 4.674], [11.091, 10.9, 3.027], [5.764, 2.709, 2.617], [5.135, 9.908, 10.238], [3.569, 9.527, 3.05], [4.273, 1.263, 11.435], [11.443, 3.487, 4.888], [8.371, 3.514, 3.077], [8.179, 11.41, 6.888], [10.44, 7.015, 9.62], [1.732, 10.906, 5.441], [7.931, 10.332, 9.766], [1.99, 5.517, 0.229], [11.717, 8.957, 4.528], [3.987, 6.704, 11.653], [8.349, 7.367, 10.505], [5.494, 11.502, 8.396], [6.109, 4.771, 1.572], [4.914, 11.292, 4.621], [5.807, 3.056, 10.571], [1.696, 9.104, 9.256], [0.026, 5.38, 10.64], [7.801, 1.34, 0.654], [2.054, 9.391, 1.265], [10.89, 9.639, 6.916], [8.023, 5.956, 5.268], [2.518, 0.772, 3.099], [5.872, 5.361, 10.993], [6.049, 10.339, 2.79], [5.505, 6.176, 7.574], [8.312, 2.04, 9.288], [10.59, 0.028, 8.793], [8.281, 0.59, 3.861], [8.297, 5.253, 8.354], [5.56, 9.918, 6.457], [3.411, 3.676, 5.977], [11.426, 3.214, 1.045], [1.67, 0.775, 11.089], [7.683, 8.698, 0.586], [5.79, 7.986, 9.137], [11.649, 4.911, 8.349], [8.442, 2.846, 6.181], [3.213, 8.877, 11.047], [11.018, 9.177, 9.319], [0.259, 5.682, 5.18], [1.73, 2.295, 4.759], [2.065, 8.108, 7.141], [1.255, 11.377, 9.113], [1.757, 5.629, 6.959], [5.865, 3.521, 8.241], [11.164, 1.652, 11.038], [1.227, 7.114, 3.674], [1.097, 11.493, 1.508]]}}, "run_times": ["melt and quenches on learned NEPs in LAMMPS, and an anneal on PET-MAD-S 1.6, 6 runs (100 atoms): 2,266 to 4,812 s each on 4 vCPUs (AMD EPYC, Intel Xeon).", "r²SCAN+rVV10 relaxation in VASP, 6 runs (100 atoms): 449 to 800 s each on 16 vCPUs (AMD EPYC).", "r²SCAN response to a field in VASP, 3 runs (100 atoms): 2,008 to 3,199 s each on 16 vCPUs (AMD EPYC).", "r²SCAN+rVV10 force constants in VASP, 3 runs (100 atoms): 525 to 840 s each on 16 vCPUs (AMD EPYC, Intel Xeon).", "r²SCAN+rVV10 elastic constants in VASP, 6 runs (100 atoms): 735 to 1,519 s each on 16 vCPUs (AMD EPYC).", "HSE06 levels in VASP, 4 runs (100 atoms): 83 to 126 s each on 16 vCPUs (AMD EPYC, Intel Xeon).", "r²SCAN optical spectrum in VASP, 4 runs (100 atoms): 379 to 567 s each on 16 vCPUs (AMD EPYC, Intel Xeon).", "r²SCAN response to a field in VASP, with no result: 12,510 s on 16 vCPUs (AMD EPYC)."]}